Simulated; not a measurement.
{"property": "capture of carriers at a defect's level", "host": "wurtzite AlN", "formula": "AlN", "space_group": "P6_3mc", "defect": "Ca on a site of Al next to Ge on a site of Al", "symbol": "Ca_Al–Ge_Al", "level": "(+2/+1)", "series": ["Capture at the levels of Ca_Al–Ge_Al in wurtzite AlN", "Capture at the (+2/+1) level of Ca_Al in wurtzite AlN, alone and with a neighbouring defect", "Capture at the (+2/+1) level of Ge_Al in wurtzite AlN, alone and with a neighbouring defect"], "method": "Every value is calculated by DFT, and not measured, in our plane-wave PAW DFT code. Each is under its method's name: the screened hybrid HSE06; DD-r²SCAN, which is r²SCAN with a share of 1/ε∞ = 0.236 of unscreened exact exchange; the middle-range hybrid HISS; or plain r²SCAN, whose gap is too narrow. The cell has 160 sites, on r²SCAN's lattice, with one mean-value k-point and smooth cutoffs centred on 480 eV (HSE06 and HISS) and 510 eV (DD-r²SCAN and r²SCAN). Each charge's start came from a search of many sites, shapes and spins in r²SCAN and HSE06, on an earlier build. HSE06 relaxed those starts. To find two states that a downhill path joins, one charge's structure is then given the other charge and relaxed. Each method relaxed both states at those spins, and followed each along the line through the minima, with closed shells kept unpolarised. Lower electronic states were searched for at both minima's structures, and not at the other points. The points take a looser SCF tolerance than the default, which moved a test's energy by under 0.2 meV. Where the carrier leaves its orbital on the defect, the difference of the two curves is extended as a straight line. Levels have Kumagai and Oba's correction (Phys. Rev. B 89, 195205), and count from that method's own band edges. The ions beyond the cell are added, as a second vibration that a point charge displaces, to the relaxation energies, Huang–Rhys factors, light, barriers and cross-sections. Cross-sections follow Alkauskas, Yan and Van de Walle (Phys. Rev. B 90, 075202), on each method's anharmonic curves. All take HSE06's electron–phonon coupling with the bands within 26 meV of the edge, uncorrected for the cell's charge, and a point charge's Sommerfeld factor at HSE06's harmonic mean mass. That analysis is by our own code. There is no spin–orbit coupling, dispersion term, vibrational entropy or narrowing of the gap by vibrations.", "lab_check": {"result": "This kind missed most of the marks that were set before it was compared with measurements. Only its levels passed. The figures are HSE06's, mostly for Si, Ge and GaN, and no gate oxide or silicon nitride was checked.", "levels": "Passed in HSE06 and DD-r²SCAN, and missed in the other two. 55 of 57 were found, and missed by 0.13 eV on average (10% of the gap), and by up to 0.67. DD-r²SCAN's missed by 0.13, HISS's by 0.18 and r²SCAN's by 0.28. Differences within a host missed by 0.14 eV, which is 90% of their mean size, though those over 0.2 eV had the right sign in 93% of pairs. The only three in oxides (Ga₂O₃ and ZnO) were all about 0.4 eV too shallow (34 to 71% of their depth). HSE06's gaps of GaN and AlN are 8% too narrow, and the other hybrids' 5 to 16% too wide. Oxides' gaps may be further off.", "relaxation_energies": "Missed. 20 were too large by 0.17 eV on average (53% of the measured mean), as an offset and not a factor, and the other hybrids' were larger still. In GaN about 0.07 eV of that comes from how the measured ones are defined. Changes within a host were good to 28%, and those over 0.1 eV had the right sign in 96% of pairs. Ten phonon energies were 37% too low, largely as they leave out the ions beyond the cell.", "light": "Missed. All 16 energies were too low, by 0.45 eV on average (17%; DD-r²SCAN's missed by 12% and HISS's by 11%) and by up to 1.3 in ZnO, though changes over 0.2 eV within a host all had the right sign. Ten widths in GaN were within 11% on average, but their order was unreliable.", "cross_sections": "Missed badly. 30 of 44 got a value. The 16 that release under three times their relaxation energy were off by a median factor of 10, and by up to 10⁵. The other 14 were off by a median factor of about 6,000, and by up to 10¹⁰ or more, nearly all too low, as were all 7 at attractive centres.", "barriers": "Missed. The cross-sections' own had a value for only 11, which missed by 0.02 eV on average, or as much as their size. Of the 16 classical barriers on the curves, 8 were under 0.1 eV, and the rest were 0.12 to 2.3 eV. So a high barrier or a small cross-section here doesn't show that the real capture is slow."}, "known_error": "A random sample, of 69 levels of 25 defects, was repeated in HSE06 in a cell about twice as large, at one k-point. In gaps over 2 eV the levels moved by 0.3% of the gap on average, the relaxation energies by 1.5% of their mean and the barriers by 5% of theirs. In narrower gaps those were 1.3%, 7% and 27%, the last mostly in a few cases. Cross-sections typically moved under twofold, but at worst by over 10⁵ (in Ge). By the later, fuller set of those repeats, about one in nine distances between the minima, and one in seven Huang–Rhys factors, moved by 10% or more. Searching 26 crossings in all coordinates changed their barriers by about 20% of their mean, and lowered 5 by over 0.1 eV. In a small cell, VASP's HSE06 repeated 172 sums of the two relaxation energies to 0.3% of their mean in the wider gaps, and to 0.5% in the narrower. In one more it ended in another electronic state, and was 55% higher. A barrier that rests on an extended curve is rough. Searching 61 defects again, with three times the random moves, found a lower state at 7 of their 183 stable charges (4%).", "definitions": "Q is the mass-weighted distance along the straight line from the higher charge's minimum (x = 0) to the lower's (x = 1). A charge's relaxation energy is its energy at the other's structure above its own minimum. Its phonon energy is from the cell's curvature along Q about that minimum, and its Huang–Rhys factor counts the phonons in its relaxation. A barrier on the curves is the least classical energy at which the two states meet, with the carrier at its band's edge. Tunnelling or a crossing off the line can make a real activation energy far lower, and a repulsive centre's field adds to it. Marcus's is (released − λ)²/4λ, for the mean relaxation energy λ, where the two are within twofold. A capture is inverted if it releases more than the final charge's relaxation energy. Light's energies are vertical ones, between the level and that band's edge. They're given where they lie in the gap and both charges keep the carrier on the defect, and don't show that it glows. A width is at half height, for a Gaussian. It takes one vibration along the line for all those in the cell, and so is narrower than they would give wherever soft and stiff ones both take part. A cross-section is for direct capture by many phonons alone, into one final structure, and is the coefficient over √(3kT/m), with the density-of-states mass. It leaves out capture through excited or hydrogen-like states, other vibrations, Auger capture and light, so a real one can be far larger. The carrier is taken to be in its band, though many oxides trap holes by themselves. A host's atom between the sites, with an empty site beside it, has sometimes just swung aside by about 1 Å, with its bonds whole. A small v is a vacancy.", "notes_with_values_in_HSE06_unless_they_name_another_method": ["Some of these results are doubtful; see the notes after them."], "band_gap_eV": {"HSE06": 5.59, "DD-r²SCAN": 6.65, "HISS": 6.62, "r²SCAN": 4.91}, "level_above_valence_band_eV": {"HSE06": 0.14, "DD-r²SCAN": 0.67, "HISS": 0.56, "r²SCAN": -0.31}, "distance_between_the_minima_u½Å": {"HSE06": 1.42, "DD-r²SCAN": 1.46, "HISS": 1.47, "r²SCAN": 1.09}, "longest_move_of_an_atom_Å": {"HSE06": 0.14, "DD-r²SCAN": 0.14, "HISS": 0.14, "r²SCAN": 0.11}, "part_of_each_relaxation_energy_from_ions_beyond_the_cell_eV": 0.2, "states": [{"charge": 2, "net_spin_μB": 2, "structure_in_HSE06": "One Ca lies on a 4-fold site of Al, with 5 N at 2.16 to 2.80 Å. One Ge lies on a 4-fold site of Al, with 4 N at 1.84 to 1.88 Å. Those two atoms are 3.29 Å apart.", "relaxation_is_a_rough_one_from_an_extended_curve_in": "r²SCAN", "relaxation_energy_eV": {"HSE06": 0.7, "DD-r²SCAN": 0.83, "HISS": 0.9, "r²SCAN": 0.42}, "phonon_energy_meV": {"HSE06": 48, "DD-r²SCAN": 50, "HISS": 52, "r²SCAN": 44}, "Huang_Rhys_factor": {"HSE06": 12.0, "DD-r²SCAN": 14.0, "HISS": 15.0, "r²SCAN": 6.7}}, {"charge": 1, "net_spin_μB": 1, "structure_in_HSE06": "One Ca lies on a 4-fold site of Al, with 5 N at 2.17 to 2.86 Å. One Ge lies on a 4-fold site of Al, with 4 N at 1.83 to 1.88 Å. Those two atoms are 3.25 Å apart.", "relaxation_energy_eV": {"HSE06": 0.69, "DD-r²SCAN": 0.85, "HISS": 0.93, "r²SCAN": 0.44}, "phonon_energy_meV": {"HSE06": 50, "DD-r²SCAN": 53, "HISS": 55, "r²SCAN": 45}, "Huang_Rhys_factor": {"HSE06": 11.0, "DD-r²SCAN": 14.0, "HISS": 15.0, "r²SCAN": 7.1}}], "electron_capture": {"reaction": "Ca_Al–Ge_Al(+2) + e⁻ → Ca_Al–Ge_Al(+1)", "centre": "attractive", "energy_released_eV": {"HSE06": 5.46, "DD-r²SCAN": 5.97, "HISS": 6.05, "r²SCAN": 5.21}, "barrier_rests_on_an_extended_curve_in": "DD-r²SCAN, HISS and r²SCAN", "barrier_on_the_curves_eV": {"HSE06": "not found, as the level stops moving", "DD-r²SCAN": "over 2.5", "HISS": "over 2.5", "r²SCAN": "over 2.5"}, "Marcus's_barrier_eV": {"HSE06": "over 2.5", "DD-r²SCAN": "over 2.5", "HISS": "over 2.5", "r²SCAN": "over 2.5"}, "emitted_light_eV": {"HSE06": 4.77, "DD-r²SCAN": 5.12, "HISS": 5.13, "r²SCAN": 4.78}, "its_width_at_0_K_eV": {"HSE06": 0.42, "DD-r²SCAN": 0.53, "HISS": 0.57, "r²SCAN": 0.41}, "doubts_on_the_cross_section": "An attractive centre often captures much faster through its hydrogen-like states.", "direct_multiphonon_cross_section_at_300_K_cm²": {"DD-r²SCAN": "under 1e-24", "HISS": "under 1e-24", "r²SCAN": "under 1e-24"}, "in_HSE06": {"coupling_eV_per_u½Å": 0.0036, "coupling_taken_at": "Ca_Al–Ge_Al(+2)", "Sommerfeld_factor_at_300_K": 22.0}}, "hole_capture": {"reaction": "Ca_Al–Ge_Al(+1) + h⁺ → Ca_Al–Ge_Al(+2)", "centre": "repulsive", "energy_released_eV": {"HSE06": 0.14, "DD-r²SCAN": 0.67, "HISS": 0.56, "r²SCAN": -0.31}, "barrier_on_the_curves_eV": {"DD-r²SCAN": 0.01, "HISS": 0.03}, "Marcus's_barrier_eV": {"HSE06": 0.11, "DD-r²SCAN": 0.01, "HISS": 0.03, "r²SCAN": 0.32}, "absorbed_light_that_frees_the_carrier_eV": {"HSE06": 0.82, "DD-r²SCAN": 1.53, "HISS": 1.49, "r²SCAN": 0.13}, "direct_multiphonon_cross_section_at_300_K_cm²": {"HSE06": 7.8e-21, "DD-r²SCAN": 5.9e-19, "HISS": 2.5e-19}, "its_range_among_the_hybrids_in_decades": 1.9, "in_HSE06": {"coupling_eV_per_u½Å": 0.011, "coupling_taken_at": "Ca_Al–Ge_Al(+2)", "Sommerfeld_factor_at_300_K": 0.0011, "coefficient_at_300_K_cm³_per_s": 7.2e-14, "cross_section_cm²": {"150 K": 3.2e-22, "450 K": 4.3e-20}, "its_activation_energy_near_300_K_eV": 0.12}}, "agreement_between_methods": {"the_level_lies": {"in the gap's lower half": "HSE06, DD-r²SCAN and HISS", "outside the gap": "r²SCAN"}, "the_lower_barrier_on_the_curves_is": {"the hole's": "DD-r²SCAN, HISS and r²SCAN"}, "the_electron's_capture_is": {"inverted": "HSE06, DD-r²SCAN, HISS and r²SCAN"}, "the_hole's_capture_is": {"not inverted": "HSE06, DD-r²SCAN, HISS and r²SCAN"}, "range_of_λ_among_the_hybrids_as_percent_of_its_mean": 27}, "atoms_in_HSE06": {"orbital_that_takes_the_carrier": "By Löwdin's projections at x = 0.5 and one k-point, which can make like atoms differ, it has 59% on N7 (mostly p), 5% on N10 (mostly p), 5% on N9 (mostly p) and 5% on Ca1 (mostly d), and 5% on the half of the atoms that is furthest from the defect.", "bonds_and_near_distances_that_change_most_Å_from_+2_to_+1": ["Al1–N7 1.943 → 1.846", "N7–Al3 1.904 → 1.825", "Al2–N7 1.905 → 1.828", "N8–Ca1 2.805 → 2.860", "N7–Ca1 2.219 → 2.166", "Al1–N8 1.894 → 1.933"], "columns": "atom | place at x = 0, in Å from the defect's middle | move to x = 1, in Å | moments at x = 0 and 1, in μB | Bader charges likewise", "nearest_atoms": ["Ca1 | 0.00 -0.94 -1.35 | -0.08 0.03 0.04 | 0.14 0.07 | 1.47 1.45", "Ge1 | 0.00 0.94 1.35 | 0.00 0.00 0.01 | 0.00 0.00 | 2.12 2.12", "N1 | 0.00 -0.84 0.91 | -0.01 0.01 0.04 | 0.00 0.00 | -2.12 -2.12", "N2 | -1.53 1.83 0.74 | 0.00 0.00 0.00 | 0.00 0.00 | -2.21 -2.21", "N3 | 1.53 1.83 0.74 | 0.00 0.00 0.00 | 0.00 0.00 | -2.21 -2.21", "N4 | 0.00 0.96 3.23 | 0.00 0.01 0.01 | 0.00 0.00 | -2.22 -2.23", "N5 | 0.00 1.16 -1.83 | 0.00 0.03 -0.01 | 0.02 0.01 | -2.36 -2.38", "N6 | -1.90 -1.95 -1.90 | -0.03 -0.01 -0.01 | 0.65 0.64 | -1.79 -1.80", "N7 | 1.90 -1.95 -1.90 | -0.12 0.07 0.05 | 0.65 0.02 | -1.79 -2.37", "N8 | 0.00 -0.86 -4.15 | -0.01 0.00 -0.02 | 0.02 0.01 | -2.46 -2.47", "Al1 | 1.62 -1.79 -3.81 | 0.00 0.00 0.13 | 0.02 0.00 | 2.48 2.48", "Al2 | 1.60 -3.67 -1.14 | 0.02 0.09 -0.04 | 0.02 0.00 | 2.48 2.48", "Al3 | 3.22 -0.81 -1.14 | -0.07 -0.06 -0.04 | 0.02 0.00 | 2.48 2.48", "N9 | 3.14 -4.47 -1.77 | 0.00 -0.02 0.01 | 0.05 0.00 | -2.44 -2.48", "N10 | 4.69 -1.76 -1.77 | 0.02 0.01 0.01 | 0.06 0.01 | -2.44 -2.48"]}, "curves_in_HSE06": {"columns": "x | Q in u½Å | the cell's energy in eV above its own minimum, of Ca_Al–Ge_Al(+2) | of Ca_Al–Ge_Al(+1). Brackets mark a point that the curve leaves out, as one charge's electrons are changing their state there or before it, and a dash one that wasn't obtained.", "points": ["-2.25 | -3.21 | 2.573 | –", "-1.63 | -2.31 | 1.387 | –", "-1.05 | -1.50 | 0.593 | (1.314)", "-0.51 | -0.72 | 0.140 | 0.786", "0.00 | 0.00 | 0.000 | 0.486", "0.25 | 0.36 | 0.034 | 0.310", "0.50 | 0.71 | 0.135 | 0.146", "0.75 | 1.07 | 0.298 | 0.038", "1.00 | 1.42 | (0.498) | 0.000", "1.49 | 2.11 | (0.810) | 0.150", "1.97 | 2.80 | – | 0.608", "2.46 | 3.49 | – | 1.405", "2.97 | 4.22 | – | 2.604"]}, "host_crystal": {"primitive_cell_Å": ["3.1071 0.0000 0.0000", "-1.5536 2.6908 0.0000", "0.0000 0.0000 4.9789"], "supercell_matrix": [[-4, 0, 0], [1, -2, 2], [2, 5, 0]], "nearest_image_Å": 12.4, "means_over_directions_in_r²SCAN": {"optical_permittivity": 4.24, "static_permittivity": 8.23, "mean_longitudinal_optical_phonon_meV": 113}, "masses_of_one_band_and_valley_in_HSE06": {"electron": {"density_of_states": 0.3, "harmonic_mean": 0.3}, "hole": {"density_of_states": 1.6, "harmonic_mean": 0.64}}}, "notes_on_the_results": {"notes_with_values_in_HSE06_unless_they_name_another_method": ["This Ca_Al–Ge_Al(+1) lies 0.04 eV above the lowest that was found at that charge. The level between the two charges' lowest states is at 0.10 eV from the valence band's edge.", "In the search for starts this pair at +2 lay above its separated parts at every Fermi level, so there it isn't bound, and would last only while they can't move.", "In HSE06 the level stops moving along the line before it reaches the conduction band. An excited state, which an extended curve may follow, or other motions could still take it there, so this doesn't show that electrons are captured slowly.", "In HSE06 the carrier moves to other atoms on the way to the conduction band, and the curves follow it. Its first orbital might still reach the band.", "In HSE06 the carrier changes its orbital on the defect between the minima. The curves keep to one orbital, so barriers beyond that change are less sure.", "In r²SCAN the level lies outside the gap, so one of the two charges would give up its carrier to a band."]}, "run_times": ["HSE06 relaxation and search for lower electronic states in our DFT code, 3 runs (160 atoms): 21 to 28 s each on one H100.", "HSE06 in our DFT code: both charges' relaxations, the points of both curves, and the searches for lower electronic states (160 atoms): 162 s on one H100.", "HSE06 relaxation of the perfect supercell, and band edges in the primitive cell, in our DFT code (160 atoms): 16 s on one H200.", "HSE06 electron–phonon couplings with the band edges in our DFT code (160 atoms): 117 s on one H100.", "DD-r²SCAN in our DFT code: both charges' relaxations, the points of both curves, and the searches for lower electronic states (160 atoms): 180 s on one H100.", "DD-r²SCAN relaxation of the perfect supercell, and band edges in the primitive cell, in our DFT code (160 atoms): 17 s on one H200.", "HISS in our DFT code: both charges' relaxations, the points of both curves, and the searches for lower electronic states (160 atoms): 201 s on one H100.", "HISS relaxation of the perfect supercell, and band edges in the primitive cell, in our DFT code (160 atoms): 34 s on one H200.", "r²SCAN in our DFT code: both charges' relaxations, the points of both curves, and the searches for lower electronic states (160 atoms): 788 s on 32 vCPUs (AMD EPYC 9755).", "r²SCAN relaxation of the perfect supercell, and band edges in the primitive cell, in our DFT code (160 atoms): 12 s on one H200."]}